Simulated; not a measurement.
{"formula": "La3BiTe3", "space_group": "R-3", "property": "orbital make-up of the electronic states", "method": {"name": "r²SCAN+rVV10, with Löwdin's projections of the states", "program": "our DFT code", "known_error": "In our tests on 61 crystals, our DFT code and VASP agreed within 0.05 eV on a centre and 1 point on a share nine times in ten, but another choice of orbitals often changes a share by 10 to 60% of itself, and typically moves a centre by 0.1 eV, or by 0.3 for an early metal's d and 0.7 for a metal's p."}, "notes": ["Our DFT code projects the states on free atoms' orbitals, made orthogonal by Löwdin's method, and our own script averages over energy, so counts and shares are approximate.", "A shell's centre is the mean energy of the middle 80% of its filled states, over all its element's atoms, and its marks are the means around their 10% and 90% points. Its count includes its share of the bonds, so a formally empty shell has one too.", "Energies are from the valence-band top, and states are counted down to −12 eV, or −17 for La 5d, Bi 6s, Bi 6p, Te 5s and Te 5p. A shell may have gaps between its marks, so its centre is a mean and needn't be a level. Weight in a distant band can pull a mark far out, and the centre too.", "The shares of the highest filled and the lowest empty state are means over any states that are degenerate with them. Those within 0.3 eV can differ, since a flatter band nearby can outweigh that state.", "The rest of the states lies in shells that aren't named, such as most elements' outer s, or in no orbital, as between the atoms. Most metals' empty p shells aren't projected on, so their neighbours' counts and shares take in part of that weight.", "The d shell of La is wide enough to take in part of the neighbours' states, so its weight in the filled states can be too high.", "The f shell of La is empty in the free atom, so its count is mixed in from other states, and its weight in the filled states depends much on the projection.", "r²SCAN puts the empty f levels of La too low, so their share of the lowest empty states can be too high.", "These states are calculated without spin–orbit coupling, which would split Bi 6p and Te 5p, and could mix or swap the make-up of the band edges.", "The remaining notes are on the crystal's structure and ground state.", "The ground state's two gaps alone don't show whether spin–orbit coupling has inverted the bands.", "Without spin–orbit coupling, the gap in r²SCAN+rVV10 of a compound of Pb, Bi or Po can be far wider than the real one, as it is in PbTe and Bi₂Te₃.", "With spin–orbit coupling a gap in r²SCAN+rVV10 is usually too narrow, unless the bands are inverted, so it needn't be nearer the real one than the gap without."], "values": {"filled_shells": {"La 5d": {"electrons_per_atom": 1.9, "centre_eV": null, "lower_mark_eV": null, "upper_mark_eV": -0.4}, "La 4f": {"electrons_per_atom": 0.2, "centre_eV": -1.19, "lower_mark_eV": -3.6, "upper_mark_eV": -0.2}, "Bi 6s": {"electrons_per_atom": 1.6, "centre_eV": -9.7, "lower_mark_eV": -9.9, "upper_mark_eV": -9.1}, "Bi 6p": {"electrons_per_atom": 3.7, "centre_eV": -1.07, "lower_mark_eV": -3.1, "upper_mark_eV": -0.2}, "Te 5s": {"electrons_per_atom": 1.7, "centre_eV": -10.63, "lower_mark_eV": -10.9, "upper_mark_eV": -10.4}, "Te 5p": {"electrons_per_atom": 4.5, "centre_eV": -2.33, "lower_mark_eV": -3.3, "upper_mark_eV": -1.0}}, "shares_within_0.3_eV_of_the_valence_band_top_percent": {"Bi 6p": 42, "Te 5p": 27, "La 5d": 20, "La 4f": 7, "the rest": 4}, "shares_within_0.3_eV_of_the_conduction_band_bottom_percent": {"La 5d": 81, "La 4f": 5, "Te 5p": 5, "Bi 6p": 2, "Te 5s": 1, "the rest": 6}, "shares_of_the_highest_filled_state_percent": {"Bi 6p": 39, "Te 5p": 34, "La 5d": 14, "La 4f": 9, "the rest": 3}, "shares_of_the_lowest_empty_state_percent": {"La 5d": 87, "Te 5p": 4, "La 4f": 2, "Bi 6s": 1, "the rest": 6}}, "structure": {"cell": {"a": 9.545, "c": 19.481}, "sites": [["La", "18f", 0.0128, 0.3855, 0.4215], ["Bi", "6c", 0, 0, 0.1613], ["Te", "18f", 0.0094, 0.2748, 0.5916]], "relaxed_in": "r²SCAN+rVV10", "starting_structure": "a calculated one from the Alexandria database"}, "ground_state": {"method": "r²SCAN+rVV10", "program": "our DFT code", "energy_above_hull_meV_per_atom": 106, "magnetic_order": "none"}, "notes_on_the_results": {"notes": ["Part of La 5d lies far down, among the s bands, which pull its lower mark down to −8.1 eV, and can pull its centre too, which comes out at −2.40 eV, so neither is given as a value."]}, "run_times": {"this_property": ["Our DFT code, r²SCAN+rVV10 single point with density of states (14 atoms, 4×4×4 k-mesh, 8×8×8 k-mesh for the density of states): 48 s on 16 vCPUs (AMD EPYC)."]}}